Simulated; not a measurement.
{"molecule": "WBr6", "what": "How tungsten hexabromide ionises, takes up an electron and breaks into ions, in the gas", "formula": "Br6W", "about": "Each species is calculated as one molecule in vacuum, in its lowest form found. Molecules are chosen to fill series, and some have never been made.", "series": ["The ions of WX6, in the gas", "The ions of WBrₙ, in the gas", "Ions by the loss of X from WX6, in the gas", "Ions by the loss of Br from WBrₙ, in the gas"], "method": {"program": "PySCF 2.15.1, with density fitting. Our own code converges most of its orbitals, by direct minimisation, moves the atoms, and does some of its sums in a faster order.", "structures": "Relaxed in ωB97X-D3(BJ) and def2-TZVP (def2-SVP on C and H past 12 atoms), with core potentials beyond Kr, and with diffuse s and p functions for an anion. Differences of its forces gave the harmonic vibrations. Hirshfeld's charges and spins rest on spherical, spin-restricted Hartree–Fock atoms in their ground configurations, with fractional fillings.", "search": "A neutral's shapes, conformers and spins were searched with the learned potential OrbMol-v2, and then with DFT. Each ion was relaxed in its likely spins, first in def2-SVP, from the neutral's structure, from forms that the potential proposed and, with up to 8 atoms, from stretched and bent ones. It's the lowest form that any start reached, even if its bonds changed. Other isomers weren't searched for, and may lie lower. For WBr6⁺, a low form with other bonds that the search had passed over was then tried in ωB97M-V. Whatever its spin, such a further form is given only if, with the shared terms, it's over 0.05 eV below the first in ωB97M-V, and below it in another functional too.", "energies": "Differences of single points on those structures, with all electrons and scalar relativity (X2C), in x2c-TZVPPall with diffuse s, p and d functions (on H, x2c-TZVPall with a diffuse s). Each electronic state is the lowest found in ωB97X-D3(BJ), and the other methods start from it. Open shells are unrestricted, and so is a singlet where that was found to lower it. The main method is ωB97M-V, whose VV10 term is added after convergence, and B2GP-PLYP is a double hybrid. Each species has the spin that is lowest in ωB97M-V, unless all three other functionals put another lower. PBE0, and r²SCAN more so, tend to spread a hole or an extra electron too widely, which makes such ions too stable. An anion counts only if it holds its electron, in ωB97M-V and at its own structure, since the energy of one that doesn't depends on the basis.", "CCSD(T)": "On BHandHLYP's determinant of the same state, in x2c-QZVPPall with diffuse s to f functions (on H, x2c-TZVPPall with diffuse s and p). The empty orbitals are cut to the natural ones with fillings over about 10⁻⁴, and MP2 adds the rest. The valence is correlated, with the outer core of groups 1 to 12 and the filled d shell of groups 13 and 14. It isn't extrapolated to a complete basis.", "shared_terms": "Every method's value includes the same spin–orbit shift, from two-component X2C with Boettger's screening, in a split-valence basis, with 30% exact and 70% non-collinear Slater exchange, whose spin part is scaled where a transition metal's spin would otherwise change. In tests that scaling itself lowered a state by up to 0.14 eV (2% of an ionisation energy), and which states had it isn't recorded. The shift can also miss much of a degenerate level's lowering, which matters most in small radicals of heavy metals. Adiabatic values and thresholds are for 0 K, with the same unscaled zero-point energies. Vertical ones have none. An affinity is positive where the anion lies below the neutral.", "neutrals_whose_search_was_refined_in_PBE0-D3(BJ)_in_dft": ["WBr6", "WBr5"]}, "checks_against_measurements": ["On 24 measured vertical ionisation energies of transition metals' compounds (d⁰ and d¹⁰ halides and oxides, metallocenes and two carbonyls), ωB97M-V is off by a mean of 0.22 eV (2.3%), which passes the limit of 5% that was set beforehand, as do its trends. It had no case like this one, so this counts as unchecked.", "On 23 measured adiabatic ionisation energies of transition metals' compounds (small oxides, carbonyls, Cp compounds and three monofluorides), ωB97M-V is off by a mean of 0.22 eV (2.9%), which passes the limit of 5% that was set beforehand, as do its trends. It had no case like this one, so this counts as unchecked.", "On 36 measured adiabatic electron affinities of transition metals' compounds (mostly oxides and carbonyls, with only two halides), ωB97M-V is off by a mean of 0.20 eV (9.8%), which passes the limit of 12% that was set beforehand, as do its trends. It had no case like this one, so this counts as unchecked.", "On 14 measured vertical detachment energies (two thirds of them of metal halides' closed-shell anions), ωB97M-V is off by a mean of 0.13 eV (2.7%), but that is too few to judge. It gave no value for 1 more. Its mean signed error is -2.0%, and its largest is 0.22 eV. Its differences between related molecules are 17% off, and 5 of the 5 that are clearly not zero have the right sign. The other methods' mean errors are PBE0-D3(BJ) 11.1% on 14, r²SCAN-D4 15.0% on 14, B2GP-PLYP-D3(BJ) 5.4% on 14, CCSD(T) 1.2% on 14.", "On 16 measured thresholds of dissociative ionisation (of halomethanes, three hydrides and three carbonyls), ωB97M-V is off by a mean of 0.25 eV (2.1%), which passes the limit of 3% that was set beforehand, as do its trends. It had no case like this one, so this counts as unchecked.", "Vertical affinities and the other thresholds have no check of their own."], "check_of_the_search": "120 of these molecules, of up to 25 atoms, were drawn at random and calculated again from other starts, with twice the search. Of 63 main-group ones, 59 kept their ionisation energies and adiabatic affinity within 0.05 eV (about 0.5% of an ionisation energy), and in 1 a value changed by over 0.2 eV or only one search found the ion. Of 57 with a transition metal, 54 kept their ionisation energies and adiabatic affinity within 0.05 eV (about 0.5% of an ionisation energy), and in none a value changed by over 0.2 eV or only one search found the ion.", "check_in_a_second_code": "Psi4 1.11 repeated ωB97M-V's single points for 56 small molecules drawn at random, from its own first guess and with no search for the electronic state. Of 99 adiabatic ionisation energies and affinities, 88 agree within 0.02 eV (about 0.2% of an ionisation energy, or 1% of an affinity), and 9 differ by over 0.1 eV. In 8 of those Psi4's total energies are the higher, as they would be if it stopped in a higher state. The median difference is 0.3 meV. ", "doubts": ["Some of these results are doubtful; see the notes after them."], "ionisation": {"vertical_ionisation_energy": {"eV": {"ωB97M-V": 10.01, "PBE0-D3(BJ)": 9.59, "r²SCAN-D4": 9.4, "B2GP-PLYP-D3(BJ)": 9.81, "CCSD(T)": 9.78}, "agreement": "They agree on its sign, and span 0.61 eV (6% of ωB97M-V's).", "of_which_eV": {"spin–orbit": -0.11}}, "adiabatic_ionisation_energy": {"the_ion_is": "rearranged", "eV": {"ωB97M-V": 8.53, "PBE0-D3(BJ)": 8.83, "r²SCAN-D4": 9.1, "B2GP-PLYP-D3(BJ)": 9.15, "CCSD(T)": 8.83}, "agreement": "They agree on its sign, and span 0.62 eV (7% of ωB97M-V's).", "of_which_eV": {"zero-point": 0.01, "spin–orbit": -0.1}}, "the_ion's_relaxation_from_the_neutral's_structure_in_ωB97M-V_eV": -1.49, "the_orbital_that_is_emptied_in_ωB97M-V": {"percent_on": {"Br 4p": 100}, "rms_radius_Å": 2.4, "without_that_electron_it_is_a": "doublet"}, "notes": ["WBr6⁺ has 1 stretched or broken W–Br bond (3.95 Å) and 1 new Br–Br contact at a bonding distance (2.27 Å).", "A spectrum is unlikely to show the adiabatic value, since that form is so unlike the neutral, and a barrier may lie between them.", "In the search's def2-SVP, the lowest form with the neutral's bonds is a doublet 0.3 eV higher, which may not be a minimum."]}, "attachment": {"vertical_electron_affinity": {"eV": {"ωB97M-V": 4.4, "PBE0-D3(BJ)": 3.95, "r²SCAN-D4": 3.68, "B2GP-PLYP-D3(BJ)": 3.71, "CCSD(T)": 4.01}, "agreement": "They agree on its sign, and span 0.72 eV (16% of ωB97M-V's).", "of_which_eV": {"spin–orbit": 0.12}}, "adiabatic_electron_affinity": {"eV": {"ωB97M-V": 4.57, "PBE0-D3(BJ)": 4.12, "r²SCAN-D4": 3.9, "B2GP-PLYP-D3(BJ)": 3.9, "CCSD(T)": 4.25}, "agreement": "They agree on its sign, and span 0.67 eV (15% of ωB97M-V's).", "of_which_eV": {"zero-point": 0.01, "spin–orbit": 0.12}}, "anion's_vertical_detachment_energy": {"eV": {"ωB97M-V": 4.63, "PBE0-D3(BJ)": 4.15, "r²SCAN-D4": 3.87, "B2GP-PLYP-D3(BJ)": 3.88, "CCSD(T)": 4.2}, "agreement": "They agree on its sign, and span 0.76 eV (16% of ωB97M-V's).", "of_which_eV": {"spin–orbit": 0.12}}, "the_ion's_relaxation_from_the_neutral's_structure_in_ωB97M-V_eV": -0.17, "the_extra_electron's_orbital_in_the_relaxed_anion_in_ωB97M-V": {"percent_on": {"W 5d": 62, "Br 4p": 36}, "rms_radius_Å": 1.9, "without_that_electron_it_is_a": "singlet"}}, "breaking": {"a_threshold_is": "The least energy that an electron has to bring, for two parts at rest in their lowest forms. An ion can appear later than that, since no barrier or rate of breaking is calculated, and attachment happens only at the molecule's resonances, which aren't calculated either. A negative threshold means that the step gives out energy. To break a bond into neutrals or an ion pair, an electron usually has to excite the molecule first, which can take several eV more than the energy given. Only the breaks that are listed were calculated, and another, such as one within a ligand or the loss of H2 or HX, may need less.", "breaks": [{"parts": [{"species": "WBr5", "name": "tungsten pentabromide", "spins": {"WBr5": "doublet", "WBr5⁺": "singlet", "WBr5⁻": "triplet"}, "in_ωB97M-V_eV": {"adiabatic ionisation energy": 8.56, "adiabatic electron affinity": 3.73}}, {"species": "Br", "name": "bromine atom", "spins": {"Br": "doublet", "Br⁺": "triplet", "Br⁻": "singlet"}, "in_ωB97M-V_eV": {"adiabatic ionisation energy": 11.71, "adiabatic electron affinity": 3.23}}], "thresholds": [{"bond dissociation energy at 0 K": "WBr6 → WBr5 + Br", "eV": {"ωB97M-V": 0.96, "PBE0-D3(BJ)": 1.45, "r²SCAN-D4": 1.71, "B2GP-PLYP-D3(BJ)": 1.69, "CCSD(T)": 1.28}, "agreement": "They agree on its sign, and span 0.75 eV (78% of ωB97M-V's).", "of_which_eV": {"zero-point": -0.02, "spin–orbit": -0.28}}, {"dissociative ionisation": "e⁻ + WBr6 → WBr5⁺ + Br + 2 e⁻", "eV": {"ωB97M-V": 9.52, "PBE0-D3(BJ)": 9.67, "r²SCAN-D4": 9.72, "B2GP-PLYP-D3(BJ)": 9.68, "CCSD(T)": 9.56}, "agreement": "They agree on its sign, and span 0.20 eV (2% of ωB97M-V's).", "of_which_eV": {"zero-point": -0.01, "spin–orbit": -0.18}, "dissociation_energy_of_WBr6⁺_into_these_in_ωB97M-V_eV": 0.99}, {"dissociative ionisation": "e⁻ + WBr6 → WBr5 + Br⁺ + 2 e⁻", "eV": {"ωB97M-V": 12.67, "PBE0-D3(BJ)": 13.2, "r²SCAN-D4": 13.52, "B2GP-PLYP-D3(BJ)": 13.36, "CCSD(T)": 12.96}, "agreement": "They agree on its sign, and span 0.85 eV (7% of ωB97M-V's).", "of_which_eV": {"zero-point": -0.02, "spin–orbit": -0.33}, "dissociation_energy_of_WBr6⁺_into_these_in_ωB97M-V_eV": 4.14}, {"dissociative attachment": "e⁻ + WBr6 → WBr5⁻ + Br", "eV": {"ωB97M-V": -2.77, "PBE0-D3(BJ)": -1.95, "r²SCAN-D4": -1.53, "B2GP-PLYP-D3(BJ)": -1.59, "CCSD(T)": -2.27}, "agreement": "They agree on its sign, and span 1.24 eV (45% of ωB97M-V's).", "of_which_eV": {"zero-point": -0.03, "spin–orbit": -0.18}, "dissociation_energy_of_WBr6⁻_into_these_in_ωB97M-V_eV": 1.8}, {"dissociative attachment": "e⁻ + WBr6 → WBr5 + Br⁻", "eV": {"ωB97M-V": -2.27, "PBE0-D3(BJ)": -1.81, "r²SCAN-D4": -1.62, "B2GP-PLYP-D3(BJ)": -1.54, "CCSD(T)": -1.98}, "agreement": "They agree on its sign, and span 0.73 eV (32% of ωB97M-V's).", "of_which_eV": {"zero-point": -0.02, "spin–orbit": -0.12}, "dissociation_energy_of_WBr6⁻_into_these_in_ωB97M-V_eV": 2.3}, {"ion pair": "e⁻ + WBr6 → WBr5⁺ + Br⁻ + e⁻", "eV": {"ωB97M-V": 6.29, "PBE0-D3(BJ)": 6.4, "r²SCAN-D4": 6.39, "B2GP-PLYP-D3(BJ)": 6.45, "CCSD(T)": 6.3}, "agreement": "They agree on its sign, and span 0.16 eV (3% of ωB97M-V's).", "of_which_eV": {"zero-point": -0.01, "spin–orbit": -0.03}}]}], "notes": ["In ωB97M-V the lowest dissociative ionisation here is e⁻ + WBr6 → WBr5⁺ + Br + 2 e⁻, at 9.52 eV. It's the lowest in the other methods too.", "In ωB97M-V the lowest dissociative attachment here is e⁻ + WBr6 → WBr5⁻ + Br, at -2.77 eV. Another is lower in r²SCAN-D4."]}, "structures": [{"species": "WBr6", "spin": "singlet", "in_ωB97X-D3(BJ)": {"parts": [{"part": "W", "count": 1, "Hirshfeld_charge_e": 0.45}, {"part": "Br", "count": 6, "distances_Å": {"W–Br": 2.429}, "Hirshfeld_charge_e": -0.07}], "angles_degrees": {"Br–W–Br": [90, 180]}, "zero_point_energy_eV": 0.142, "harmonic_wavenumbers_cm⁻¹": "36 37 37 108 108 108 130 130 131 200 200 264 264 264 269", "atoms_Å": "W 0.000 0.000 0.000; Br -1.659 -1.697 -0.517; Br 1.621 -1.162 -1.386; Br 1.659 1.697 0.518; Br -1.620 1.161 1.388; Br 0.721 -1.292 1.926; Br -0.720 1.292 -1.927"}}, {"species": "WBr6⁺", "spin": "doublet", "⟨S²⟩_in_ωB97M-V": 0.76, "starts_relaxed": {"by the learned potential": 16, "by DFT": 7}, "in_ωB97X-D3(BJ)": {"parts": [{"part": "W", "count": 1, "Hirshfeld_charge_e": 0.4, "Hirshfeld_spin": 0.74}, {"part": "Br", "count": 1, "distances_Å": {"W–Br": 3.951}, "Hirshfeld_charge_e": 0.13, "Hirshfeld_spin": 0.0}, {"part": "Br", "count": 2, "distances_Å": {"W–Br": 2.336}, "Hirshfeld_charge_e": 0.08, "Hirshfeld_spin": 0.03}, {"part": "Br", "count": 1, "distances_Å": {"W–Br": 2.36}, "Hirshfeld_charge_e": 0.05, "Hirshfeld_spin": 0.09}, {"part": "Br", "count": 1, "distances_Å": {"W–Br": 2.341}, "Hirshfeld_charge_e": 0.07, "Hirshfeld_spin": 0.1}, {"part": "Br", "count": 1, "distances_Å": {"W–Br": 2.726}, "Hirshfeld_charge_e": 0.19, "Hirshfeld_spin": 0.01}], "angles_degrees": {"Br–W–Br": [34, 70, 78, 85, 97, 98, 111, 116, 117, 122, 152, 174]}, "zero_point_energy_eV": 0.148, "harmonic_wavenumbers_cm⁻¹": "33 39 43 64 84 95 98 110 112 143 278 306 316 322 346", "atoms_Å": "W 0.000 0.000 0.000; Br -0.034 -2.989 -2.585; Br 2.180 -0.773 -0.330; Br -0.572 2.042 -1.037; Br -1.767 -1.445 0.497; Br 0.307 0.870 2.151; Br -0.410 -0.751 -2.589"}}, {"species": "WBr6⁻", "spin": "doublet", "⟨S²⟩_in_ωB97M-V": 0.76, "starts_relaxed": {"by the learned potential": 16, "by DFT": 5}, "in_ωB97X-D3(BJ)": {"parts": [{"part": "W", "count": 1, "Hirshfeld_charge_e": 0.35, "Hirshfeld_spin": 0.78}, {"part": "Br", "count": 4, "distances_Å": {"W–Br": 2.47}, "Hirshfeld_charge_e": -0.21, "Hirshfeld_spin": 0.03}, {"part": "Br", "count": 2, "distances_Å": {"W–Br": 2.482}, "Hirshfeld_charge_e": -0.24, "Hirshfeld_spin": 0.06}], "angles_degrees": {"Br–W–Br": [90, 180]}, "zero_point_energy_eV": 0.131, "harmonic_wavenumbers_cm⁻¹": "44 57 61 103 105 111 111 112 118 129 191 241 242 243 246", "atoms_Å": "W 0.000 0.000 0.000; Br -1.169 -0.166 2.170; Br 2.140 -0.590 1.086; Br 0.455 2.404 0.417; Br -2.139 0.592 -1.085; Br 1.165 0.152 -2.173; Br -0.450 -2.404 -0.421"}}], "notes_on_the_results": {"doubts": ["ωB97M-V is 0.49 eV from CCSD(T) for e⁻ + WBr6 → WBr5⁻ + Br (and over 0.35 eV for the vertical electron affinity and the anion's vertical detachment energy), so the main value is unsure.", "CCSD(T) is unsure, since its triples move it by 0.97 eV for e⁻ + WBr6 → WBr5⁻ + Br (and over 0.6 eV for 2 more thresholds).", "The spin–orbit shift, which is only rough for a transition metal's ions, is 0.33 eV for e⁻ + WBr6 → WBr5 + Br⁺ + 2 e⁻."]}, "run_times": ["ωB97X-D3(BJ) relaxations of a neutral species, with its vibrations, and its single points in four functionals and with spin–orbit coupling, and its ions at that structure, its Hartree–Fock orbitals and its dipole in small fields, in PySCF (7 atoms): 3,470 s on 16 vCPUs (AMD EPYC).", "CCSD(T) in a quadruple-zeta basis, in PySCF, 11 runs (6 to 7 atoms): 687 to 12,105 s each on 32 vCPUs (AMD EPYC, Intel Xeon).", "CCSD(T) in a quadruple-zeta basis, in PySCF, with no result as it passed its time limit: 21,604 s on 32 vCPUs (Intel Xeon).", "CCSD(T) in a quadruple-zeta basis, in PySCF (7 atoms): 9,628 s on 60 vCPUs (Intel Xeon).", "search over the ions' shapes, conformers and spins, with the learned potential OrbMol-v2, 2 runs (6 to 7 atoms): 23 to 30 s each on 4 vCPUs (AMD EPYC, Intel Xeon).", "ωB97X-D3(BJ) relaxations of a cation, with its vibrations, and its single points in four functionals and with spin–orbit coupling, in PySCF (7 atoms): 5,449 s on 16 vCPUs (Intel Xeon).", "ωB97X-D3(BJ) relaxations of an anion, with its vibrations, and its single points in four functionals and with spin–orbit coupling, in PySCF (7 atoms): 8,226 s on 16 vCPUs (AMD EPYC).", "ωB97X-D3(BJ) relaxations of a cation, with a single point in ωB97M-V, in PySCF (7 atoms): 214 s on 8 vCPUs (AMD EPYC).", "ωB97X-D3(BJ) relaxations of a neutral species, with its vibrations, and its single points in four functionals and with spin–orbit coupling, and its ions at that structure, its Hartree–Fock orbitals and its dipole in small fields, in PySCF (6 atoms): 2,890 s on 8 vCPUs (AMD EPYC).", "ωB97X-D3(BJ) relaxations of a cation, with its vibrations, and its single points in four functionals and with spin–orbit coupling, in PySCF (6 atoms): 6,206 s on 8 vCPUs (Intel Xeon).", "ωB97X-D3(BJ) relaxations of an anion, with its vibrations, and its single points in four functionals and with spin–orbit coupling, in PySCF (6 atoms): 7,624 s on 8 vCPUs (Intel Xeon).", "ωB97X-D3(BJ) relaxations of a neutral species, with its vibrations, and its single points in four functionals and with spin–orbit coupling, and its ions at that structure, its Hartree–Fock orbitals and its dipole in small fields, in PySCF (1 atoms): 18 s on 4 vCPUs (AMD EPYC).", "CCSD(T) in a quadruple-zeta basis, in PySCF, 3 runs (1 atoms): 13 to 16 s each on 4 vCPUs (AMD EPYC).", "ωB97X-D3(BJ) relaxations of a cation, with its vibrations, and its single points in four functionals and with spin–orbit coupling, in PySCF (1 atoms): 17 s on 4 vCPUs (AMD EPYC).", "ωB97X-D3(BJ) relaxations of an anion, with its vibrations, and its single points in four functionals and with spin–orbit coupling, in PySCF (1 atoms): 22 s on 4 vCPUs (AMD EPYC)."]}